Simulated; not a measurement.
{"formula": "Gd3AuO6", "space_group": "P-1", "property": "lattice thermal conductivity", "of": {"temperature_K": 600}, "method": {"name": "the phonons' Boltzmann equation with three-phonon, four-phonon and isotope scattering but none by spins, and wave-like tunnelling between branches, on forces from r²SCAN", "program": "The DFT code, phono3py 4.13 and FourPhonon 1.3, with our own scripts for the force constants", "known_error": "In our test of r²SCAN near 300 K on 7 crystals with such strongly damped phonons, it was typically a factor of 1.4 from the measured value, and mostly too low. None of those was a metal or a magnet, or held hydrogen."}, "notes": ["The conductivity is a mean over directions, for the perfect lattice as it is at 0 K, whether or not that survives to this temperature.", "The force constants were fitted to the forces in 70 randomly displaced supercells, with Born charges found by perturbation theory with PBEsol, on the crystal as relaxed in that.", "The forces are those of the antiferromagnetic state that was calculated, at 0 K. Heat that the spins carry is left out, and so is their scattering of phonons. That scattering would lower the lattice's part, above all where the spins are disordered. In our test at 300 K, MnF₂, MnO and MnTe, and NiO and Fe₂O₃ with a U, came out at 0.7 to 1.4 times their measured conductivities, but Cr₂O₃ at 3.4 times.", "The strongest bonds set the cubic forces' share, which says little of a loosely held atom.", "The carriers' medians are weighted by the heat that each mode carries, and that of the free path needn't be the product of the other two. These medians follow whichever modes still carry the heat, so more scattering can raise them.", "Branches are counted from the lowest at each wavevector.", "The phonons' mesh has 945 wavevectors, and a listed mode's share of the heat is that of all its equivalent wavevectors together. The modes nearest Γ also stand for the longer waves that the mesh misses, so their shares, and those of the lowest frequencies, depend on the mesh.", "Tunnelling between branches is in the conductivity, and is left out of the shares of the heat and of the medians.", "An element's sites are numbered in the order in which the structure lists them.", "The heat capacity and the diffusivity too are the vibrations' alone.", "Wavevectors q are in the reciprocal axes of the conventional cell.", "The values leave out spin–orbit coupling.", "The remaining notes are on the crystal's structure and ground state.", "The gap in r²SCAN is typically 20 to 30% too narrow, by our tests.", "r²SCAN can choose the wrong magnetic order, or give one to a crystal that really has none."], "caution": "Some of these results are doubtful; see the notes after them.", "structure": {"cell": {"a": 3.665, "b": 5.588, "c": 7.062, "alpha": 90.45, "beta": 102.84, "gamma": 91.15}, "sites": [["Gd", "1a", 0, 0, 0], ["Gd", "2i", 0.3898, 0.4708, 0.7346], ["Au", "1b", 0, 0, 0.5], ["O", "2i", 0.1277, 0.7955, 0.2918], ["O", "2i", 0.1587, 0.3059, 0.3876], ["O", "2i", 0.4811, 0.7438, 0.9759]], "relaxed_in": "r²SCAN", "starting_structure": "a measured one from the Crystallography Open Database"}, "values": {"conductivity_W_per_m_K": 3.2, "conductivity_by_axis_W_per_m_K": {"a": 3.4, "b": 3.7, "c": 2.7}, "principal_conductivities_W_per_m_K": [2.5, 3.4, 3.8], "isotopically_pure_conductivity_W_per_m_K": 3.2, "conductivity_in_100_nm_grains_W_per_m_K": 2.2, "conductivity_by_axis_within_one_100_nm_grain_W_per_m_K": {"a": 2.2, "b": 2.5, "c": 2.0}, "frequency_below_which_heat_is_carried_in_100_nm_grains_cm-1": {"50%": 66, "90%": 306}, "percent_of_heat_by_the_lowest_three_branches_in_100_nm_grains": 61, "lattice_thermal_diffusivity_mm2_per_s": 1.2, "isochoric_heat_capacity_MJ_per_m3_K": 2.78, "heat_carriers": {"median_free_path_nm": 39, "median_speed_km_per_s": 2.6, "median_lifetime_ps": 13, "percent_of_heat_capacity_that_carries_half_the_heat": 0.31}, "frequency_below_which_heat_is_carried_cm-1": {"50%": 44, "90%": 157}, "percent_of_heat_by_frequency_cm-1": {"0 to 50": 60, "50 to 100": 20, "100 to 150": 9, "150 to 200": 3, "200 to 250": 0, "250 to 300": 1, "300 to 350": 1, "350 to 400": 1, "over 400": 4}, "percent_of_heat_by_branch": {"1": 17, "2": 32, "3": 25, "4": 5, "5": 2, "6": 2, "7 to 30": 17}, "modes_that_carry_the_most_heat": [{"branch": 3, "at": "q = (0, 1/9, 0)", "equivalent_wavevectors": 2, "frequency_cm-1": 39, "speed_km_per_s": 5.8, "lifetime_ps": 41, "percent_of_heat": 6.0}, {"branch": 3, "at": "q = (1/15, 0, 0)", "equivalent_wavevectors": 2, "frequency_cm-1": 30, "speed_km_per_s": 4.8, "lifetime_ps": 53, "percent_of_heat": 4.6}, {"branch": 2, "at": "q = (1/15, 0, 0)", "equivalent_wavevectors": 2, "frequency_cm-1": 18, "speed_km_per_s": 3.2, "lifetime_ps": 88, "percent_of_heat": 3.5}, {"branch": 2, "at": "q = (1/15, −1/9, 0)", "equivalent_wavevectors": 2, "frequency_cm-1": 26, "speed_km_per_s": 2.9, "lifetime_ps": 75, "percent_of_heat": 2.3}, {"branch": 3, "at": "q = (0, 0, 1/7)", "equivalent_wavevectors": 2, "frequency_cm-1": 31, "speed_km_per_s": 4.7, "lifetime_ps": 24, "percent_of_heat": 2.3}, {"branch": 3, "at": "q = (1/15, 0, −1/7)", "equivalent_wavevectors": 2, "frequency_cm-1": 45, "speed_km_per_s": 5.2, "lifetime_ps": 19, "percent_of_heat": 2.1}, {"branch": 1, "at": "q = (0, 1/9, 0)", "equivalent_wavevectors": 2, "frequency_cm-1": 16, "speed_km_per_s": 2.5, "lifetime_ps": 78, "percent_of_heat": 2.0}, {"branch": 2, "at": "q = (−1/15, 1/9, 1/7)", "equivalent_wavevectors": 2, "frequency_cm-1": 32, "speed_km_per_s": 3.0, "lifetime_ps": 56, "percent_of_heat": 1.8}], "heat_capacity_weighted_anharmonic_linewidth_percent_of_frequency": 7.3, "cubic_forces_at_classical_thermal_displacements_percent_of_harmonic": 22, "four_phonon_percent_of_heat_carrying_phonons_scattering": 14, "tunnelling_percent_of_conductivity": 15}, "ground_state": {"method": "r²SCAN", "program": "dft", "energy_above_hull_meV_per_atom": 0, "magnetic_order": "antiferromagnetic"}, "notes_on_the_results": {"notes": ["The direction of the lowest principal value lies 16° from the normal to a and b.", "The conductivity would be 18% higher without four-phonon scattering, and unchanged in the relaxation-time approximation.", "Our own correction for the longest sound waves, which phono3py's mesh samples poorly, gives 15% of the conductivity.", "The grains' walls are taken to scatter every phonon. The conductivity in grains includes 0.48 W/(m K) of tunnelling, which was calculated again with the walls' scattering added to the modes' widths. The values by axis within one grain include tunnelling.", "Tunnelling isn't calculated again for the mean values without four-phonon scattering and with one isotope of each element, but is held at 0.48 W/(m K).", "By the fitted force constants, the lowest optical mode at Γ is 73 cm⁻¹, with 70% of its kinetic energy on Gd (63% on Gd1), 17% on Au and 13% on O; and the lowest mode of the waves that double the cell, at q = (1/2, 0, 1/2), is 23 cm⁻¹, with 88% of its kinetic energy on Gd (85% on Gd1) and 12% on O. Under 40 cm⁻¹ the fit can be off by tens of cm⁻¹, and can hide a weak instability. A mode can be low because its atoms are heavy, so these shares needn't show which atom is held most loosely.", "At 600 K its phonons are strongly damped. Heat then also shifts their frequencies, which is left out, and can change the value by a third or more.", "A separate calculation of its harmonic spectrum, by frozen waves, found no imaginary mode at its own wavevectors."]}, "run_times": {"this_property": ["Drawing of randomly displaced supercells: 2 s on 4 vCPUs (Intel Xeon).", "r²SCAN single point, 74 runs (spin-polarised): from 16 s (60 atoms, 4 k-points) to 1.8 min (100 atoms, 2×2×2 k-mesh) on 16 vCPUs, summing to 53 min.", "PBEsol single point (20 atoms, 36 k-points, spin-polarised): 19 s on 4 vCPUs (AMD EPYC).", "PBEsol single point (20 atoms, 150 k-points, spin-polarised): 21 s on 16 vCPUs (AMD EPYC).", "PBEsol relaxation (20 atoms, 36 k-points, spin-polarised, 6 steps): 12 s on 16 vCPUs (AMD EPYC).", "PBEsol single point with band energies, 2 runs (20 atoms, 150 k-points, spin-polarised): 25 s (bands at 14 k-points) and 33 s (bands at 101 k-points) on 16 vCPUs (AMD EPYC).", "PBEsol DFPT permittivity and Born charges with their ground state (20 atoms, 54 k-points, further k-points of its own for the field's response, spin-polarised): 64 s on 16 vCPUs (AMD EPYC).", "phono3py and FourPhonon, phonon Boltzmann transport with three-phonon scattering and randomly sampled four-phonon processes, after a fit of force constants to given forces (10 atoms, 945 three-phonon q-points): 7.6 min on 16 vCPUs (Intel Xeon).", "Together these used 17 vCPU-hours."]}}